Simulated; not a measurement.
{"material": "amorphous SiO₂", "defect": "interstitial H", "method": "These results are calculated by density functional theory, in the hybrid HSE06 unless a key names another functional. The film is modelled by 6 periodic cells, with no surface, which were chosen from 12 for a low energy, a wide gap and few dangling bonds. First the learned potential PET-MAD-S 1.6 quenched them from the melt at about 80 K/ps, with springs to keep hot anions from pairing. r²SCAN then aged each by keeping whichever of over 100 local disturbances lowered it, and r²SCAN+rVV10 relaxed it to zero stress. Plain r²SCAN then relaxed its atoms once more. Each site is a random hollow of a cell. The film only relaxes about the defect, and isn't melted or annealed with it, so an impurity that was there during growth may be bonded otherwise. The search can move the defect by a bond or more, and to another place at each charge. Our plane-wave PAW DFT code relaxed each charge at fixed volume and spin, first in r²SCAN (500 eV) from distorted starts and from the neighbouring charges' structures, and then in HSE06 (450 eV) from the best of those, at the k-point (¼, ¼, ¼), with Γ too for the band edges. Spin–orbit coupling and zero-point motion are left out. Charged cells have Kumagai and Oba's correction, and vertical levels that of Gake et al., both in our own code, with the film's dielectric constants from perturbation theory in r²SCAN, at Γ in one to three of its cells.", "known_error": "In our tests, mostly on vacancies, H and main-group guests in oxides and nitrides, a site's thermodynamic level in HSE06 moved by 0.05 eV in VASP at the same structures (root mean square), by 0.2 in a cell four times as large, and by 0.2 with 60% more starts, which moved a mean of six sites by 0.1. Most hardly moved, and a few by 1 eV or more. Those starts moved HSE06's vertical levels by 0.4 eV, and formation energies in both HSE06 and r²SCAN by 0.2, apart from two sites in Si₃N₄. Where we compared them, HSE06's gaps of such cells lay from about 1.5 eV under measured ones (SiO₂ and AlN) to about 1 over (Nb₂O₅), so whether a level near an edge is in a real film's gap isn't settled.", "check_against_measurements": "In HSE06, eleven vertical levels in amorphous oxides were 0.9 eV from measured absorption, photoemission and detrapping energies (root mean square), which misses our bar of 0.6, though an absorption also has the attraction that these leave out. The error in a change was 1.2 eV, against 2.1 for predicting none. HSE06's thermodynamic levels in two silicate glasses failed against redox potentials in melts: under 80% of pairs were in order, and changes were worse than predicting none. A melt compensates each charge and these cells don't, and the errors follow the defect's charge, by about 1 eV for each unit.", "warnings": ["Some of these results are doubtful; see the notes after them."], "definitions": "A level is the Fermi level at which two relaxed charges are equal in energy, whatever barrier lies between them. A vertical level keeps the atoms of its first charge, and has no attraction between electron and hole. Each method's edges are its own highest filled and lowest empty levels of the same cell with nothing added. They can be tail states, and they and the film's own traps can lie on the miscoordinated atoms that a fast quench leaves. U is the level at which a charge gains an electron less that at which it loses one. It is given only at sites where every carrier is on or beside the defect, so its mean needn't be the difference of the mean levels. A carrier counts as spread if under about half of it lies in a sphere of 15 atoms' volume. So small a cell can't hold a shallow, hydrogen-like state. A state with no unpaired electron is spin-restricted. Each method has its own state of each charge, which is the lowest that it found, except that one with a spread carrier has to be 0.7 eV lower to count, and one with a carrier trapped elsewhere 0.5 eV. Charges that weren't tried can be lower, as the film itself can trap further carriers. A bond is any contact within 0.45 Å of the covalent radii's sum that no third atom bridges at over 80°. Formation energies have the Fermi level at the method's own valence edge, and exchange atoms with H₂ molecules. They leave out what the glass itself gained, where undoing the defect shows a gain. An atom's spin or share is that in its Voronoi cell.", "charges_tried": ["+1", "0", "−1"], "site": "7 of 12", "place_angstrom": [9.58, 0.41, 6.0], "the_host_cells_atoms_by_number_of_bonds_in_r2scan": {"O": {"2": 72}, "Si": {"4": 36}}, "structure_before_relaxing_made_from_the_r2scan_host": {"lattice_angstrom": [[11.376, -0.183, 0.083], [-0.183, 11.779, 0.377], [0.083, 0.377, 11.96]], "positions_angstrom": {"O1": [1.97, 9.82, 11.91], "O2": [2.3, 9.64, 4.19], "O3": [10.48, 2.21, 10.49], "O4": [1.3, 4.61, 3.98], "O5": [5.87, 3.27, 6.01], "O6": [4.55, 8.43, 3.78], "O7": [4.61, 11.02, 4.01], "O8": [11.03, 9.3, 10.87], "O9": [1.16, 7.24, 3.78], "O10": [1.61, 10.75, 9.49], "O11": [3.93, 6.27, 11.7], "O12": [4.97, 10.13, 6.44], "O13": [10.45, 5.49, 7.13], "O14": [9.49, 6.19, 12.12], "O15": [6.29, 6.56, 4.25], "O16": [8.74, 8.62, 4.32], "O17": [3.85, 6.69, 9.14], "O18": [0.23, 9.35, 2.57], "O19": [5.28, 1.68, 1.22], "O20": [6.49, 10.69, 10.13], "O21": [9.2, 9.83, 6.56], "O22": [8.81, 4.47, 2.39], "O23": [4.32, 10.02, 8.95], "O24": [0.41, 2.1, 4.07], "O25": [6.4, 5.69, 6.76], "O26": [2.71, 11.08, 7.15], "O27": [5.01, 6.68, 1.91], "O28": [6.47, 3.86, 8.61], "O29": [10.86, 10.85, 0.69], "O30": [0.01, 9.15, 5.22], "O31": [6.12, 5.9, 10.27], "O32": [1.33, 6.48, 8.06], "O33": [1.57, 1.25, 7.79], "O34": [4.58, 4.18, 1.63], "O35": [8.68, 10.7, 11.4], "O36": [2.53, 0.57, 12.23], "O37": [7.26, 2.81, 3.79], "O38": [0.4, 1.68, 1.44], "O39": [8.39, 0.94, 9.36], "O40": [8.34, 3.88, 6.79], "O41": [9.13, 7.06, 2.36], "O42": [0.98, 3.34, 6.29], "O43": [11.14, 4.56, 11.08], "O44": [3.51, 9.99, 1.9], "O45": [5.22, 8.38, 10.73], "O46": [10.27, 3.97, 5.01], "O47": [10.62, 11.44, 3.35], "O48": [2.98, 8.46, 7.41], "O49": [6.85, 8.41, 2.46], "O50": [8.49, 4.7, 10.19], "O51": [8.59, 6.02, 5.35], "O52": [1.84, 8.19, 9.87], "O53": [10.85, 8.11, 7.69], "O54": [10.34, 6.46, 9.56], "O55": [6.0, 0.86, 5.24], "O56": [10.48, 1.89, 7.87], "O57": [2.49, 5.82, 1.98], "O58": [6.36, 3.37, 11.1], "O59": [7.77, 2.43, 1.17], "O60": [2.82, 2.29, 1.79], "O61": [9.56, 1.97, 2.91], "O62": [0.11, 10.85, 7.28], "O63": [9.08, 9.69, 2.03], "O64": [10.58, 11.65, 9.97], "O65": [0.95, 3.55, 8.92], "O66": [7.04, 0.82, 11.59], "O67": [11.23, 5.51, 2.11], "O68": [4.67, 2.54, 3.69], "O69": [4.29, 10.86, 11.42], "O70": [7.08, 10.49, 5.05], "O71": [1.66, 2.88, 11.32], "O72": [7.17, 8.11, 6.27], "Si73": [8.43, 8.43, 2.76], "Si74": [10.99, 1.27, 2.9], "Si75": [2.52, 7.44, 8.6], "Si76": [9.83, 5.47, 10.72], "Si77": [10.29, 10.69, 11.25], "Si78": [1.83, 1.63, 0.7], "Si79": [5.08, 9.95, 10.34], "Si80": [6.75, 4.14, 7.05], "Si81": [5.96, 2.37, 4.67], "Si82": [9.43, 4.84, 6.08], "Si83": [3.73, 9.78, 3.46], "Si84": [5.6, 11.08, 5.29], "Si85": [8.33, 2.94, 2.59], "Si86": [7.11, 6.62, 5.65], "Si87": [11.09, 6.58, 8.14], "Si88": [2.96, 10.51, 0.49], "Si89": [1.41, 11.43, 8.04], "Si90": [4.35, 2.66, 2.11], "Si91": [10.75, 9.39, 6.72], "Si92": [0.4, 3.38, 10.44], "Si93": [3.75, 9.9, 7.46], "Si94": [4.8, 6.82, 10.46], "Si95": [0.4, 3.55, 4.8], "Si96": [1.25, 9.54, 10.5], "Si97": [0.92, 8.83, 3.95], "Si98": [9.98, 1.26, 9.28], "Si99": [6.57, 1.88, 0.26], "Si100": [9.66, 5.68, 1.75], "Si101": [1.19, 5.85, 2.94], "Si102": [0.66, 2.57, 7.66], "Si103": [8.03, 9.31, 5.59], "Si104": [5.67, 7.51, 3.1], "Si105": [7.53, 11.69, 10.82], "Si106": [10.56, 10.31, 2.19], "Si107": [3.94, 5.63, 1.33], "Si108": [6.88, 4.48, 10.05], "H109": [9.58, 0.41, 6.0]}}, "gap_in_hse06_ev": 7.56, "gap_in_r2scan_ev": 6.42, "levels": [{"charges": "+1/0", "above_valence_edge_in_hse06_ev": 5.4, "below_conduction_edge_in_hse06_ev": 2.17, "above_valence_edge_in_r2scan_ev": 4.4}, {"charges": "0/−1", "above_valence_edge_in_hse06_ev": 3.95, "below_conduction_edge_in_hse06_ev": 3.62, "above_valence_edge_in_r2scan_ev": 3.01}, {"charges": "+1/−1", "above_valence_edge_in_hse06_ev": 4.67, "below_conduction_edge_in_hse06_ev": 2.89, "above_valence_edge_in_r2scan_ev": 3.71}], "vertical_levels": [{"from_charge": "0", "to_charge": "+1", "above_valence_edge_in_hse06_ev": -1.06, "below_conduction_edge_in_hse06_ev": 8.62, "notes_on_hse06": ["Here it lies within the valence band."]}, {"from_charge": "−1", "to_charge": "0", "above_valence_edge_in_hse06_ev": 1.44, "below_conduction_edge_in_hse06_ev": 6.12}], "u_by_charge_in_hse06_ev": {"0": -1.45}, "states_in_hse06": [{"charge": "+1", "unpaired_electrons": 0, "carriers": "on or beside the defect", "lowest_of_the_charges_tried_at_fermi_levels": "below 4.67 eV", "formation_energy_in_hse06_ev": -3.08, "formation_energy_in_r2scan_ev": -2.14, "correction_included_in_hse06_ev": 0.43, "bonds_of_the_added_H": "O at 1.03 Å", "unpaired_electrons_tried_in_either_method": [0], "starts": {"HSE06": 1, "r²SCAN": 25}, "largest_force_ev_per_angstrom": 0.017, "relaxed_positions_of_atoms_that_moved_over_0.15_angstrom": {"O18": [0.09, 9.31, 2.64], "O35": [8.72, 10.7, 11.55], "H109": [8.82, -1.81, 0.63]}}, {"charge": "0", "unpaired_electrons": 1, "carriers": "on or beside the defect", "formation_energy_in_hse06_ev": 2.31, "formation_energy_in_r2scan_ev": 2.26, "bonds_of_the_added_H": "none", "atoms_with_most_spin": [{"atom": "H109", "spin": 0.94}], "other_minima": [{"uncorrected_energy_over_this_in_hse06_ev": 0.31, "unpaired_electrons": 1}], "unpaired_electrons_tried_in_either_method": [1], "starts": {"HSE06": 2, "r²SCAN": 27}, "largest_force_ev_per_angstrom": 0.028, "relaxed_positions_of_atoms_that_moved_over_0.15_angstrom": {"H109": [9.05, 0.96, 5.68]}}, {"charge": "−1", "unpaired_electrons": 0, "lowest_of_the_charges_tried_at_fermi_levels": "above 4.67 eV", "formation_energy_in_hse06_ev": 6.26, "formation_energy_in_r2scan_ev": 5.27, "correction_included_in_hse06_ev": 0.4, "bonds_of_the_added_H": "Si at 1.48 Å", "unpaired_electrons_tried_in_either_method": [0], "starts": {"HSE06": 1, "r²SCAN": 20}, "largest_force_ev_per_angstrom": 0.017, "relaxed_positions_of_atoms_that_moved_over_0.15_angstrom": {"O3": [10.21, 2.22, 10.49], "O4": [1.35, 4.92, 4.24], "O9": [1.09, 7.43, 3.55], "O13": [10.36, 5.45, 7.36], "O16": [8.75, 8.75, 4.2], "O18": [0.32, 9.75, 2.62], "O22": [8.8, 4.25, 2.27], "O24": [0.59, 2.39, 4.05], "O38": [0.69, 0.93, 2.04], "O39": [8.3, 0.9, 9.22], "O41": [9.06, 6.78, 2.6], "O42": [0.98, 3.51, 6.46], "O46": [10.33, 4.11, 5.1], "O47": [9.82, 11.43, 3.07], "O49": [6.91, 8.29, 2.38], "O50": [8.51, 4.87, 10.17], "O54": [10.46, 6.56, 9.7], "O58": [6.61, 3.38, 11.2], "O59": [7.91, 2.04, 1.32], "O61": [9.73, 2.0, 3.22], "O63": [9.3, 9.23, 1.7], "O65": [0.97, 3.31, 9.16], "O67": [11.23, 5.37, 2.21], "O71": [1.2, 2.62, 11.72], "Si73": [8.5, 8.27, 2.68], "Si74": [10.99, 0.94, 3.41], "Si78": [1.77, 1.38, 0.97], "Si85": [8.45, 2.72, 2.69], "Si92": [0.22, 3.23, 10.61], "Si95": [0.48, 3.71, 4.9], "Si97": [0.94, 8.99, 3.89], "Si100": [9.67, 5.52, 1.83], "Si106": [10.42, 10.37, 2.07], "H109": [11.16, 0.12, 4.63]}}], "notes_on_the_results": {"warnings": ["HSE06 often shares a hole between two O in silica, as at five of our six sites of Al there, where spin resonance finds it on one."]}}